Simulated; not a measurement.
{"formula": "Sr2ThH8", "space_group": "Immm", "property": "spin–orbit splittings at the band edges", "method": {"name": "r²SCAN with spin–orbit coupling", "program": "dft", "known_error": "In our tests on 11 semiconductors with no atom heavier than tellurium, r²SCAN's split-off energies were typically 5% under the measured ones (in Carrier and Wei, arXiv:cond-mat/0403409), while its gaps are usually too narrow, and its spin splittings have had only one test against measurement (Sakano et al., arXiv:1205.3005)."}, "notes": ["The bands, and so the gap, were made self-consistent with spin–orbit coupling, with no atom moved.", "The crystal has an inversion, which with time reversal keeps every level twofold, so no band's spins are split.", "Coordinates of k are in the reciprocal axes of the conventional cell.", "The remaining notes are on the crystal's structure and ground state.", "The gap in r²SCAN is typically 20 to 30% too narrow, by our tests."], "structure": {"cell": {"a": 3.786, "b": 5.958, "c": 11.697}, "sites": [["Sr", "4i", 0, 0, 0.3221], ["Th", "2a", 0, 0, 0], ["H", "4h", 0, 0.2428, 0.5], ["H", "4j", 0.5, 0, 0.1379], ["H", "8l", 0, 0.2555, 0.148]], "relaxed_in": "r²SCAN", "starting_structure": "a guess, made by putting other elements into another crystal's structure, and relaxing or resizing it with learned potentials"}, "values": {"r²SCAN_gap_without_the_coupling_eV": 2.11, "r²SCAN_gap_with_the_coupling_eV": 2.09, "valence_top_at": "near k = (0, 0.63, 0)", "conduction_bottom_at": "zone-boundary point k = (0.5, 0, 0.5)", "valence_spin_splitting_meV": 0, "valence_spin_splitting_coefficient_α_eV_Å": 0, "conduction_spin_splitting_meV": 0, "conduction_spin_splitting_coefficient_α_eV_Å": 0}, "ground_state": {"method": "r²SCAN", "program": "dft", "energy_above_hull_meV_per_atom": 0, "magnetic_order": "none"}, "notes_on_the_results": {"notes": ["Without the coupling, neither edge is a threefold level that lies clear of the other bands, so no split-off energy is given."]}, "run_times": {"this_property": ["r²SCAN+SOC single point with band energies (11 atoms, 64 k-points, with a search for the band edges over many further k-points): 9 s on 16 vCPUs (AMD EPYC)."]}}